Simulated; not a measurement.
{"formula": "Ca4(CN2)N2", "space_group": "Pnma", "property": "point defect", "of": {"defect": "Li on Ca's site", "site": ["Ca", "4c", 0.1133, 0.25, 0.1718]}, "method": {"name": "DD-RSH-CAM supercell at one k-point, with the atoms held where r²SCAN left them after a search in PBEsol, and corrected for its size", "program": "VASP 6.6.1, with our DFT code for the band gap and the permittivities, and pydefect 0.10.1 for the correction", "known_error": "Four deep acceptors' levels were 0.4 to 1.2 eV deeper than measured."}, "notes": ["Each charge's spin was chosen at a k-point that splits degenerate levels, and in PBEsol unless another came close there, so a higher one may be the true one. Only the nearest neighbours are listed, so longer bonds may be left out.", "The remaining notes are on the crystal's structure and ground state.", "The gap in r²SCAN is typically 20 to 30% too narrow, by our tests."], "caution": "Some of these results are doubtful; see the notes after them.", "structure": {"cell": {"a": 11.414, "b": 3.555, "c": 13.841}, "sites": [["Ca", "4c", 0.1133, 0.25, 0.1718], ["Ca", "4c", 0.1403, 0.25, 0.7605], ["Ca", "4c", 0.3764, 0.25, 0.8845], ["Ca", "4c", 0.3797, 0.25, 0.46], ["C", "4c", 0.3603, 0.25, 0.0873], ["N", "4c", 0.2332, 0.25, 0.3154], ["N", "4c", 0.2672, 0.25, 0.0423], ["N", "4c", 0.4543, 0.25, 0.1318], ["N", "4c", 0.5003, 0.25, 0.6167]], "relaxed_in": "r²SCAN", "starting_structure": "a calculated one from the Materials Project"}, "values": {"host_band_gap_eV": 3.42, "stable_charges": null, "transition_levels": [{"charges": "+3/+2", "above_valence_band_eV": 1.2, "below_conduction_band_eV": 2.22}, {"charges": "+2/0", "above_valence_band_eV": null, "below_conduction_band_eV": null}, {"charges": "0/-1", "above_valence_band_eV": 1.27, "below_conduction_band_eV": 2.15}]}, "ground_state": {"method": "r²SCAN", "program": "our DFT code", "energy_above_hull_meV_per_atom": 0, "magnetic_order": "none"}, "notes_on_the_results": {"notes": ["Charges from +3 to −1 were calculated, in a supercell of 108 atoms whose images lie 10.7 Å apart. There, at one mean-value k-point, away from Γ, VASP relaxed 18 defect structures with PBEsol, and then, with r²SCAN, the best at each charge that the defect held. A relaxation stops, often at its first step in the second functional, once it is predicted to gain under 4 meV more in the first or 8 meV in the second, and that gain is counted. One that runs out of steps may have up to 50 meV left. The size correction (after Kumagai and Oba) uses a static permittivity of 14.1 to 16.0 by axis. Of three sites it is on the one that is lowest at a charge of −1, by 0.01 and 0.08 eV in PBEsol. Its other charges were started only there, and on another site its levels may differ. Of the four sites that Ca has, only three were calculated.", "VASP then ran DD-RSH-CAM on six of the defect's structures and on the perfect cell, with the atoms held. Those are the states that were stable in r²SCAN or might become so, and the hybrid hasn't tested any other charge. The valence-band top is the perfect cell's highest level, moved by r²SCAN's step from its k-point to the true top, and the gap of 3.4 eV is DD-RSH-CAM's by our DFT code. DD-RSH-CAM's share of exact exchange falls from 100% at short range to 22% at long range, which is the inverse of the crystal's electronic permittivity, and is half way between at 0.4 Å.", "At a charge of +1 it was run only without spin, between two states that have spin. So a lower state there may have been missed, and the level that skips it isn't settled.", "As the Fermi level rises through the gap, the defect's charge seems to go from +3 to +2, then 0, then −1. (+3/+2) lies 1.20 eV above the valence-band top and 2.22 eV below the conduction-band bottom. (+2/0) isn't settled, and came out 1.22 eV above the valence-band top and 2.20 eV below the conduction-band bottom. It takes more than one electron at once (negative U), and there the charge +1 lies 0.86 eV higher. (0/−1) lies 1.27 eV above the valence-band top and 2.15 eV below the conduction-band bottom.", "Counting from the valence-band top, the study from r²SCAN's energies, in HSE06's gap of 2.8 eV, has (+3/0) at 0.51 eV; (0/−1) at 0.82 eV. That puts (+3/0) 2.28 eV and (0/−1) 1.97 eV below HSE06's conduction-band bottom. That study's energy at a charge of 0 isn't plain r²SCAN's, whose self-interaction tends to spread a carrier. The trapped hole's energy is taken from its orbital, as calculated in the same structure without that carrier.", "At a charge of −1, it has 3 N at 2.16 to 2.64 Å, where Ca had 4 N at 2.33 to 2.51 Å (of which 1 N is now 2.73 Å away). At a charge of 0, with one unpaired electron and 87% of the atoms' spin on two N, it has 4 N at 2.21 to 2.60 Å, where Ca had 4 N at 2.33 to 2.51 Å. At a charge of +2, with one unpaired electron and 81% of the atoms' spin on two N, it has 4 N at 1.99 to 2.26 Å, where Ca had 4 N at 2.33 to 2.51 Å, and lies 0.5 Å off the site, and one N atom has moved 2.1 Å off its site, and two N have formed a bond of 1.30 Å. At a charge of +3, with two unpaired electrons and 88% of the atoms' spin on two N, it has 4 N at 1.96 to 2.20 Å, where Ca had 4 N at 2.33 to 2.51 Å, and lies 0.6 Å off the site, and one N atom has moved 1.9 Å off its site, and two N have formed a bond of 1.28 Å.", "At a charge of +2, DD-RSH-CAM leaves a force of 1.4 eV/Å, net of any in the perfect cell, on an atom, so that state might gain up to some tenths of an eV by relaxing. With self-interaction taken out, the study in r²SCAN traps a hole 0.82 eV from the valence-band top, at a charge of 0. Methods can differ by half an eV or more on such a carrier, even on one structure."]}, "run_times": {"this_property": ["Our DFT code, r²SCAN DFPT permittivity and Born charges with their ground state (36 atoms, 28 k-points, further k-points of its own for the field's response): 58 s on 16 vCPUs (AMD EPYC).", "Our DFT code, RPA@r²SCAN dielectric matrix at one q-point with its ground state (36 atoms, 3 k-points, 2,343 empty bands, 100 eV screening cutoff): 4.8 min on 16 vCPUs (Intel Xeon).", "Our DFT code, DD-RSH-CAM single point (36 atoms, 24 k-points): 2.9 min on 32 vCPUs (AMD EPYC).", "Our DFT code, DD-RSH-CAM's screened stand-in single point with band energies (36 atoms, 24 k-points, bands at 1 k-point): 4.5 min on 32 vCPUs (Intel Xeon).", "Our DFT code, r²SCAN single point (36 atoms, 20 k-points): 26 s on 4 vCPUs (Intel Xeon Platinum 8259CL).", "Our DFT code, HSE06 single point with band energies (36 atoms, 24 k-points, bands at 1 k-point): 2.7 min on 32 vCPUs (Intel Xeon).", "Our DFT code, r²SCAN single point with band energies (36 atoms, 48 k-points, bands at 4 k-points): 22 s on 4 vCPUs (AMD EPYC 9R45).", "Our DFT code, r²SCAN DFPT Γ-point phonons, permittivity and Born charges with their ground state (36 atoms, 28 k-points, further k-points of its own for the field's response): 89 s on 16 vCPUs (AMD EPYC).", "pydefect, finite-size charge corrections, 31 runs: 2 to 9 s each on 4 vCPUs, summing to 98 s.", "Its runs, timed or not, include those on the perfect crystal, and the semilocal search for the defect's structures."]}}